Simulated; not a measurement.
{"formula": "Co3(P2O7)2", "space_group": "P2_1/c", "property": "refractive index and optical absorption", "method": {"name": "r²SCAN+U by independent particles, moved to HSE06's gap, without excitons, local fields, phonons or spin–orbit coupling", "program": "dft", "known_error": "We have no test on magnets, and in our tests on 54 other crystals with direct gaps over 1.2 eV, it missed the refractive index measured below the gap by 3% on average."}, "notes": ["In a magnet one shift for all transitions is crude, and those within an ion's own shell, which colour many such crystals, are missing.", "HSE06 can hold up moments and open a false gap in a compound that is really a metal, as many with one d electron or a mixed valence are.", "The onsets share the error of HSE06's gap. In our tests on 44 magnetic insulators of 3d metals, HSE06 missed the measured gap, mostly an edge of absorption, by 0.7 eV on average, and was usually too wide.", "Coordinates of k are in the reciprocal axes of the conventional cell.", "The remaining notes are on the crystal's structure and ground state.", "In our tests on oxides, the gap in r²SCAN with a U missed measured ones by 0.5 eV on average, and was about as often too wide as too narrow.", "r²SCAN+U can choose the wrong magnetic order, or give one to a crystal that really has none."], "caution": "Some of these results are doubtful; see the notes after them.", "values": {"refractive_index_at_long_wavelengths": 3.28, "electronic_permittivity": 10.8, "refractive_index_at_589_nm": 1.78, "refractive_index_at_589_nm_by_polarisation": {"at 3° from a": 1.53, "along b": 1.84, "nearly perpendicular to the ab plane": 1.95}, "birefringence_at_long_wavelengths": 2.493, "birefringence_at_589_nm": 0.417, "abbe_number": null, "onset_of_direct_absorption_at_1_per_μm_eV": 0.33, "onset_above_band_gap_eV": 0.0, "onset_of_direct_absorption_at_10_per_μm_eV": 0.35, "direct_absorption_at_589_nm_per_μm": 6.6, "efficiency_of_an_ideal_solar_cell_0.5_μm_thick_by_direct_absorption_percent": 5.4}, "structure": {"cell": {"a": 7.196, "b": 7.783, "c": 9.269, "beta": 109.77}, "sites": [["Co", "2a", 0, 0, 0], ["Co", "4e", 0.1956, 0.1251, 0.5312], ["P", "4e", 0.1137, 0.7121, 0.8019], ["P", "4e", 0.4007, 0.0406, 0.2895], ["O", "4e", 0.0011, 0.2137, 0.8711], ["O", "4e", 0.0345, 0.5796, 0.8884], ["O", "4e", 0.1312, 0.615, 0.3795], ["O", "4e", 0.2664, 0.1069, 0.1318], ["O", "4e", 0.3257, 0.6507, 0.8095], ["O", "4e", 0.3721, 0.152, 0.4137], ["O", "4e", 0.3851, 0.5127, 0.1923]], "relaxed_in": "r²SCAN+U (U = 2.3 eV on Co)", "starting_structure": "a calculated one from the Materials Project"}, "ground_state": {"method": "r²SCAN+U", "program": "dft", "energy_above_hull_meV_per_atom": 42, "magnetic_order": "antiferromagnetic", "kind_of_order_is_decided_in_this_method": false}, "notes_on_the_results": {"notes": ["Every transition is moved up by 0.12 eV, which makes the least direct gap 0.33 eV, as in HSE06. That is also its band gap.", "The transition across r²SCAN+U's least direct gap, at the zone-boundary point k = (0, 0.5, 0), is weak: its Kane energy 2|p|²/m is 0.09 eV, as a mean over polarisations. No transition at that point up to 3.0 eV higher has a mean Kane energy of 1 eV. But absorption is strong just above that gap, so the transition across the least direct gap doesn't describe the edge.", "Some polarisation reaches 1 per μm at 0.33 eV, and at 1.07 eV all of them do, a spread of 0.74 eV. The first polarisation lies along a and the last at 40° from a, 41° apart. In between, the strongest absorption falls back to 0.00 per μm, at 0.83 eV.", "Up to 7 eV, the mean ε₂, smoothed by 0.1 eV, has peaks of 13 at 0.4 eV, 2.2 at 1.1 eV, 1.7 at 2.3 eV and 0.99 at 4.3 eV.", "Light of 589 nm lies above the direct gap, so the index there is the real part of a complex one, which we haven't tested and which can change fast with the wavelength. The mean index doesn't rise from 656 nm to 486, where it is 2.05 and 1.59, so it has no Abbe number.", "Sunlight (AM1.5G) offers 68.5 mA/cm² above the band gap of 0.33 eV, of which a film 500 nm thick on a mirror, with no reflection at its front, absorbs 60.9. With only the radiative loss of a perfect absorber with that gap, a film's efficiency would be 5.4%.", "Where absorption is strong near so narrow a direct gap, a small error in that gap changes the index greatly, even at long wavelengths. So the index, the permittivity and any birefringence may be far off."]}, "run_times": {"this_property": ["HSE06 single point with band energies, 5 runs (42 atoms, 20 k-points, spin-polarised): from 1.7 min to 2.5 min (both of those: bands at 8 k-points) on 32 vCPUs (AMD EPYC), summing to 10 min.", "PBEsol+U single point, 2 runs (42 atoms, 6 k-points, spin-polarised): 19 to 28 s each on 4 vCPUs (AMD EPYC).", "PBEsol+U search for the lowest filling of the orbitals (42 atoms, 6 k-points, spin-polarised, light settings): 3.3 min on 4 vCPUs (AMD EPYC).", "r²SCAN+U single point with independent-particle optics (42 atoms, 96 k-points, 48-point k-mesh for the optics, 297 bands, k·p interpolation between the k-points, spin-polarised): 3.6 min on 16 vCPUs (AMD EPYC).", "r²SCAN+U single point with independent-particle optics (42 atoms, 96 k-points, 1 k-point for the optics, 78 empty bands, spin-polarised): 5.7 min on 16 vCPUs (AMD EPYC).", "Together these used 8.1 vCPU-hours."]}}